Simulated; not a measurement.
{"formula": "NaPaN2", "space_group": "R-3m", "property": "band gap", "method": {"name": "HSE06, without phonons or spin–orbit coupling, but for the values that name the coupling", "program": "dft", "known_error": "In our three tests on gaps that end in an empty f level, HSE06 without spin–orbit coupling lay 0 to 1.1 eV above the measured optical gap."}, "notes": ["HSE06's band edges were sought on its k-mesh, at points where the ground state's bands lie at or near their edges, and where its own levels pointed to a narrower gap. So a place that symmetry doesn't fix is usually taken from those bands, and is only rough.", "The change that spin–orbit coupling makes to the gap is from HSE06 made self-consistent with it.", "Coordinates of k are in the reciprocal axes of the conventional cell.", "The remaining notes are on the crystal's structure and ground state.", "Few compounds of Pa have been made, so a missing competing phase is likelier than usual."], "structure": {"cell": {"a": 3.574, "c": 16.875}, "sites": [["Na", "3a", 0, 0, 0], ["Pa", "3b", 0, 0, 0.5], ["N", "6c", 0, 0, 0.228]], "relaxed_in": "r²SCAN", "starting_structure": "a calculated one from the Open Quantum Materials Database"}, "values": {"band_gap_eV": 3.5, "gap_type": "indirect", "valence_top_at": "zone-boundary point k = (0.5, 0, 0.5)", "conduction_bottom_at": "near k = (0, 0.14, 1.25)", "least_direct_gap_eV": 3.83, "least_direct_gap_at": "zone-boundary point k = (0.5, 0, 0.5)", "band_gap_with_spin_orbit_eV": 3.15, "least_direct_gap_with_spin_orbit_eV": 3.4}, "ground_state": {"method": "r²SCAN", "program": "dft", "energy_above_hull_meV_per_atom": 0, "band_gap_eV": 2.24, "band_gap_with_spin_orbit_eV": 1.93, "magnetic_order": "none"}, "run_times": {"this_property": ["HSE06 single point with band energies, 3 runs (4 atoms): from 9 s (64 k-points, bands at 3 k-points) to 36 s (196 k-points, bands at 5 k-points) on 16 vCPUs (Intel Xeon), summing to 63 s.", "HSE06+SOC single point with band energies (4 atoms, 64 k-points, bands at 3 k-points): 49 s on 16 vCPUs (Intel Xeon).", "Together these used 30 vCPU-minutes."]}}